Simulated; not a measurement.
{"material": "amorphous SiO₂/largely crystalline HfO₂ with an oxide layer of 75% La and 25% Dy", "family": "dipole layers between amorphous silica and largely crystalline hafnia", "design": {"dopant": "La", "codopant": "Dy", "share": 25}, "added_cations_1e14_per_cm2": {"Dy": 1.81, "La": 5.44}, "method": "Learned potentials made this structure. NEP89 quenched the two films, and PET-MAD relaxed them, and then, with every mass set to 25 u, melted the middle of the stack at 5000 K, held it at 3200 K for 4.5 ps, cooled it to 1400 K in 9 ps and then to 100 K, and relaxed it. r²SCAN in our DFT code at 500 eV (PAW, Γ point, dipole correction) then relaxed it for up to 12 steps, towards 0.12 eV/Å. Atoms tagged 0 stayed where the potentials put them, and those tagged 2 moved as one body. The undoped stacks' and crystalline oxides' values were calculated beforehand in our DFT code, with the same PAW files. A threshold shift is the vacuum step of a blank, which is the same stack with a layer of HfO₂, less this stack's. The learned potential is poor for open 4f shells, so it melted Y in place of Dy, and only the DFT relaxation tells the two apart. There Dy is trivalent, with its 4f electrons held in the core, so their levels are left out of the gap.", "check_against_measurements": "This method missed its check: for six elements, differences between mean shifts were 0.32 V off, where 0.25 was allowed and predicting no change gives 0.44. That supports a large change's direction, and not its size. The other quantities are unchecked. Measured with Dy alone, in other stacks: about −0.25 V from a 1 nm cap, of which an unknown share reached the interface (Van Elshocht et al., Journal of Vacuum Science and Technology B 27, 209, 2009).", "limits": "There is no silicon channel, gate metal or fixed charge, and the layer was put at the interface by hand. The potentials have no explicit long-range electrostatics. PET-MAD's energies favour large dipoles more than r²SCAN's do, so it probably exaggerates differences between layers. The slab's free faces can set its gap. The melt's height is fixed by an assumed volume for each oxide, which the added thickness mostly repeats.", "note": "This is one small glass. Its step scatters from glass to glass by 0.6 to 1.2 V, depending on the layer, so only the mean of many is a prediction. A state's shares are as our DFT code divides it among the atoms, and another division would give other shares.", "caution": "Some of these results are doubtful; see the notes after them.", "zero_of_the_shifts": "The blank only adds HfO₂ to HfO₂, which should shift nothing, yet its vacuum step lies 0.26 ± 0.05 V from that of the stack with no layer, for an unknown cause. So the zero of these shifts is unsure by about that much, and those from the blank were mostly more negative than the measured ones.", "threshold_shift_of_all_cells_V": {"mean": -0.62, "standard_error": 0.06, "cells": 127, "mean_from_the_stack_with_no_layer": -0.359}, "r2SCAN": {"vacuum_step_hafnia_less_silica_eV": -0.483, "slab_gap_eV": 4.349, "highest_filled_state_shares": {"O": 0.94, "Si": 0.01, "Hf": 0.01, "La": 0.03, "Dy": 0.01}, "lowest_empty_state_shares": {"O": 0.4, "Si": 0.0, "Hf": 0.59, "La": 0.0, "Dy": 0.0}, "threshold_shift_V": -1.422, "largest_force_left_eV_per_angstrom": 0.102, "dopants": {"Dy": {"effective_coordination_number": 5.73, "oxygen_bond_angstrom": 2.293, "share_of_its_oxygens_on_Si": 0.54, "share_of_its_oxygens_on_Hf": 0.46}, "La": {"effective_coordination_number": 5.0, "oxygen_bond_angstrom": 2.419, "share_of_its_oxygens_on_Si": 0.46, "share_of_its_oxygens_on_Hf": 0.54}}, "Si_O_Si_bridges": 40, "oxygens_on_one_Si": 16, "O_O_bonds": 0}, "structure_from_the_learned_potentials": {"cell_angstrom": [10.5, 10.5, 30.0], "elements": "O O O O O Si O Si O O O O Si O Si O Si O Si O O O O Si O Si Si Si O Si O O O Si O Si Si O Si Si O O Si O O Si O Si O O O O O O O Si Si O O O O Si O O O O O O Si O O Si O Hf O O O O Hf Hf O O Hf O O Hf O O Hf O Hf O O O O O Hf O Hf O O O O O O O Hf O O O Hf Hf Hf O O Hf O Hf Hf O O O Hf Hf Hf O O O O O O Hf Hf Hf O O Hf O O O O O O Hf La La O La O O La O O O O La O Dy O O O La O Dy", "tags": "00010111010101100110000000010110111000000010110111001100010111111011110112222121121122112121222212112222122121122112121222111122211211121111121211111111111111111111", "positions_angstrom": [[1.98, 3.914, 8.167], [7.871, 2.614, 8.284], [5.545, 5.747, 6.789], [4.304, 7.336, 9.822], [4.013, 0.08, 6.208], [2.146, 9.942, 12.533], [2.688, 6.698, 11.92], [3.003, 4.418, 14.472], [9.98, 6.447, 5.407], [8.207, 4.396, 10.626], [4.756, 4.007, 8.556], [6.158, 8.905, 10.773], [0.583, 4.335, 8.896], [7.576, 6.781, 11.517], [4.075, 6.405, 11.183], [0.914, 9.46, 9.146], [7.845, 2.907, 6.67], [2.041, 5.692, 14.922], [1.926, 0.135, 9.71], [8.814, 4.104, 6.148], [8.344, 1.584, 5.834], [6.611, 7.559, 8.466], [1.002, 4.284, 5.753], [5.262, 9.753, 6.825], [1.362, 9.98, 6.632], [8.335, 0.04, 6.356], [10.143, 5.045, 6.247], [10.235, 2.196, 10.536], [5.351, 8.254, 6.201], [4.273, 1.89, 15.449], [0.388, 2.451, 14.471], [2.798, 0.661, 8.46], [9.761, 5.898, 12.419], [6.491, 7.842, 12.029], [1.968, 1.037, 12.867], [9.176, 7.733, 6.045], [5.084, 4.227, 6.987], [10.095, 8.07, 7.342], [2.203, 3.553, 6.579], [0.196, 9.522, 7.697], [6.27, 3.27, 6.419], [4.989, 9.603, 8.412], [6.712, 8.443, 15.022], [9.394, 0.018, 7.612], [8.651, 1.812, 10.642], [4.71, 3.499, 10.094], [2.123, 1.965, 6.274], [1.22, 2.495, 13.13], [6.738, 8.709, 13.347], [4.531, 4.896, 10.91], [6.756, 10.362, 6.696], [8.835, 9.25, 5.428], [2.816, 10.045, 10.922], [5.1, 7.049, 12.311], [10.26, 2.956, 9.069], [2.582, 0.539, 6.861], [6.294, 7.138, 6.918], [0.793, 1.033, 10.344], [7.734, 7.048, 6.237], [4.4, 5.186, 14.165], [6.199, 2.777, 10.389], [8.271, 5.328, 12.034], [7.669, 4.766, 13.405], [2.365, 3.653, 13.182], [0.914, 8.954, 12.533], [10.331, 5.324, 7.85], [3.77, 2.337, 10.631], [0.919, 5.175, 10.183], [7.749, 2.97, 9.907], [7.278, 9.864, 15.521], [3.7, 4.014, 6.17], [5.494, 8.357, 9.365], [0.11, 4.821, 16.649], [1.852, 7.341, 23.066], [5.349, 0.658, 24.593], [0.101, 0.972, 22.767], [5.348, 3.466, 24.531], [1.916, 4.694, 19.786], [8.852, 2.091, 23.06], [5.226, 0.998, 19.309], [1.244, 0.677, 17.168], [1.849, 0.659, 24.588], [3.556, 3.626, 20.452], [7.2, 1.65, 18.837], [5.353, 8.719, 24.539], [5.352, 7.342, 23.07], [4.169, 5.73, 16.962], [9.01, 2.319, 20.905], [3.602, 10.007, 24.165], [1.871, 7.869, 20.867], [0.103, 10.009, 24.163], [5.502, 9.935, 20.494], [3.601, 0.973, 22.773], [8.852, 5.906, 24.59], [5.347, 5.905, 24.593], [7.105, 8.75, 22.588], [1.866, 1.208, 18.975], [0.101, 6.225, 22.771], [9.139, 0.97, 19.395], [5.296, 7.436, 20.965], [1.85, 5.905, 24.586], [3.601, 6.226, 22.77], [1.848, 3.466, 24.526], [7.101, 6.226, 22.778], [5.683, 10.362, 17.688], [3.595, 3.495, 22.576], [0.099, 4.755, 24.155], [3.626, 2.336, 18.858], [0.101, 8.746, 22.585], [6.734, 4.872, 17.835], [0.196, 3.754, 20.448], [3.597, 4.755, 24.157], [5.35, 2.091, 23.064], [5.267, 2.344, 20.891], [5.608, 2.248, 16.32], [7.102, 10.008, 24.169], [0.13, 2.467, 18.816], [1.85, 2.09, 23.057], [7.078, 8.462, 20.415], [1.854, 8.717, 24.534], [8.85, 3.467, 24.529], [0.096, 3.496, 22.572], [0.38, 9.281, 16.899], [4.023, 9.338, 16.987], [10.467, 8.552, 20.382], [0.501, 10.47, 19.861], [7.099, 3.5, 22.578], [7.101, 0.976, 22.779], [8.853, 8.718, 24.542], [10.139, 8.185, 15.521], [8.591, 9.798, 20.208], [7.099, 4.756, 24.162], [5.38, 6.214, 18.436], [3.751, 8.652, 20.416], [8.842, 7.456, 20.972], [8.856, 0.66, 24.59], [7.265, 0.959, 16.713], [1.893, 2.262, 20.908], [4.928, 4.962, 19.946], [3.897, 7.807, 18.59], [9.277, 4.906, 20.003], [3.61, 8.749, 22.583], [0.294, 8.04, 18.45], [8.852, 7.345, 23.071], [7.251, 3.974, 20.066], [1.925, 6.042, 17.539], [3.339, 10.26, 19.091], [4.832, 0.84, 12.003], [7.374, 7.004, 15.307], [4.803, 1.821, 13.91], [9.7, 6.102, 14.906], [9.162, 0.304, 17.43], [5.092, 8.34, 15.52], [6.778, 7.64, 18.699], [8.195, 2.616, 16.092], [0.566, 7.172, 11.038], [3.486, 9.434, 13.269], [10.313, 2.626, 16.47], [3.257, 3.205, 15.583], [0.217, 2.891, 11.893], [3.656, 0.506, 15.978], [6.357, 4.5, 15.555], [2.263, 8.46, 16.402], [3.472, 7.315, 14.153]]}, "structure_after_r2SCAN": {"cell_angstrom": [10.5, 10.5, 30.0], "elements": "O O O O O Si O Si O O O O Si O Si O Si O Si O O O O Si O Si Si Si O Si O O O Si O Si Si O Si Si O O Si O O Si O Si O O O O O O O Si Si O O O O Si O O O O O O Si O O Si O Hf O O O O Hf Hf O O Hf O O Hf O O Hf O Hf O O O O O Hf O Hf O O O O O O O Hf O O O Hf Hf Hf O O Hf O Hf Hf O O O Hf Hf Hf O O O O O O Hf Hf Hf O O Hf O O O O O O Hf La La O La O O La O O O O La O Dy O O O La O Dy", "tags": "00010111010101100110000000010110111000000010110111001100010111111011110112222121121122112121222212112222122121122112121222111122211211121111121211111111111111111111", "positions_angstrom": [[1.98, 3.914, 8.167], [7.871, 2.614, 8.284], [5.545, 5.747, 6.789], [4.332, 7.349, 9.836], [4.013, 0.08, 6.208], [2.232, 9.98, 12.484], [2.774, 6.735, 11.952], [3.055, 4.506, 14.331], [9.98, 6.447, 5.407], [8.247, 4.441, 10.544], [4.756, 4.007, 8.556], [6.205, 8.972, 10.708], [0.583, 4.335, 8.896], [7.616, 6.841, 11.39], [4.158, 6.436, 11.218], [0.914, 9.46, 9.146], [7.845, 2.907, 6.67], [2.106, 5.777, 14.803], [1.93, 0.137, 9.705], [8.814, 4.104, 6.148], [8.344, 1.584, 5.834], [6.611, 7.559, 8.466], [1.002, 4.284, 5.753], [5.262, 9.753, 6.825], [1.362, 9.98, 6.632], [8.335, 0.04, 6.356], [10.143, 5.045, 6.247], [10.235, 2.188, 10.522], [5.351, 8.254, 6.201], [4.364, 2.041, 15.353], [0.502, 2.417, 14.371], [2.798, 0.661, 8.46], [9.793, 5.979, 12.326], [6.57, 7.918, 11.948], [2.108, 1.094, 12.765], [9.176, 7.733, 6.045], [5.084, 4.227, 6.987], [10.095, 8.07, 7.342], [2.203, 3.553, 6.579], [0.196, 9.522, 7.697], [6.27, 3.27, 6.419], [4.989, 9.603, 8.412], [6.866, 8.59, 14.873], [9.394, 0.018, 7.612], [8.65, 1.83, 10.643], [4.738, 3.534, 10.102], [2.123, 1.965, 6.274], [1.312, 2.525, 13.029], [6.878, 8.844, 13.206], [4.608, 4.931, 10.92], [6.756, 10.362, 6.696], [8.835, 9.25, 5.428], [2.86, 10.045, 10.87], [5.196, 7.132, 12.3], [10.26, 2.956, 9.069], [2.582, 0.539, 6.861], [6.294, 7.138, 6.918], [0.782, 1.014, 10.332], [7.734, 7.048, 6.237], [4.446, 5.252, 13.991], [6.224, 2.812, 10.388], [8.315, 5.404, 11.922], [7.699, 4.835, 13.275], [2.402, 3.727, 13.063], [0.979, 9.025, 12.491], [10.331, 5.324, 7.85], [3.791, 2.371, 10.617], [0.943, 5.186, 10.165], [7.766, 2.996, 9.898], [7.461, 10.005, 15.345], [3.7, 4.014, 6.17], [5.503, 8.37, 9.354], [0.2, 4.933, 16.506], [2.045, 7.515, 22.817], [5.543, 0.832, 24.345], [0.295, 1.145, 22.518], [5.542, 3.639, 24.282], [2.091, 4.856, 19.542], [9.046, 2.265, 22.812], [5.393, 1.163, 19.077], [1.405, 0.824, 16.961], [2.043, 0.832, 24.34], [3.738, 3.792, 20.206], [7.37, 1.809, 18.613], [5.546, 8.892, 24.291], [5.546, 7.516, 22.821], [4.314, 5.949, 16.688], [9.194, 2.485, 20.664], [3.796, 10.18, 23.916], [2.056, 8.03, 20.631], [0.297, 10.182, 23.914], [5.693, 10.098, 20.247], [3.794, 1.146, 22.524], [9.045, 6.08, 24.342], [5.54, 6.078, 24.344], [7.299, 8.924, 22.339], [2.036, 1.366, 18.748], [0.295, 6.398, 22.522], [9.318, 1.131, 19.17], [5.486, 7.598, 20.718], [2.043, 6.078, 24.338], [3.794, 6.399, 22.522], [2.041, 3.639, 24.277], [7.294, 6.4, 22.529], [5.846, 10.494, 17.471], [3.788, 3.668, 22.327], [0.292, 4.928, 23.907], [3.79, 2.496, 18.625], [0.294, 8.919, 22.336], [6.884, 5.041, 17.591], [0.367, 3.918, 20.217], [3.791, 4.929, 23.908], [5.544, 2.264, 22.815], [5.449, 2.516, 20.644], [5.682, 2.387, 16.254], [7.296, 10.182, 23.92], [0.314, 2.621, 18.6], [2.044, 2.264, 22.809], [7.265, 8.614, 20.162], [2.048, 8.89, 24.286], [9.044, 3.64, 24.281], [0.29, 3.67, 22.324], [0.582, 9.429, 16.65], [4.184, 9.485, 16.825], [10.656, 8.721, 20.146], [0.679, 10.637, 19.65], [7.293, 3.673, 22.329], [7.295, 1.15, 22.531], [9.046, 8.891, 24.294], [10.274, 8.329, 15.332], [8.776, 9.94, 19.925], [7.293, 4.93, 23.913], [5.543, 6.387, 18.168], [3.941, 8.815, 20.192], [9.032, 7.621, 20.722], [9.05, 0.833, 24.342], [7.406, 1.118, 16.508], [2.08, 2.437, 20.67], [5.096, 5.126, 19.674], [4.057, 7.969, 18.372], [9.451, 5.059, 19.751], [3.804, 8.922, 22.335], [0.498, 8.207, 18.212], [9.046, 7.518, 22.822], [7.413, 4.127, 19.81], [2.018, 6.17, 17.358], [3.513, 10.422, 18.886], [4.885, 0.896, 11.979], [7.513, 7.144, 15.146], [4.933, 2.013, 13.827], [9.754, 6.23, 14.813], [9.327, 0.554, 17.188], [5.265, 8.496, 15.376], [6.948, 7.81, 18.444], [8.271, 2.781, 15.825], [0.687, 7.22, 11.006], [3.581, 9.49, 13.205], [10.382, 2.746, 16.316], [3.315, 3.326, 15.476], [0.256, 2.913, 11.839], [3.763, 0.636, 15.82], [6.421, 4.579, 15.333], [2.441, 8.569, 16.142], [3.582, 7.401, 14.176]]}, "notes_on_the_results": {"known_limit": "Where our DFT code holds a lanthanide's 4f shell in the core, it uses pslibrary's PAW files with an added f projector. That projector was set by agreement with VASP, so a repeat in VASP isn't wholly independent. "}, "run_times": ["melt and quench of 2 cells with the learned potential PET-MAD, 64 runs (164 atoms): 2,838 to 6,521 s each on 4 vCPUs (AMD EPYC, Intel Xeon).", "r²SCAN relaxation in our DFT code, 127 runs (164 atoms): 148 to 838 s each on 16 vCPUs (AMD EPYC, Intel Xeon).", "HSE06 single point in our DFT code, 4 runs (164 atoms): 502 to 893 s each on 16 vCPUs (AMD EPYC, Intel Xeon)."]}